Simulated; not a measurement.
{"formula": "Au3Sn2Bi2", "space_group": "C2/m", "property": "electric field gradients and quadrupole couplings", "method": {"name": "r²SCAN+rVV10", "program": "dft", "known_error": "These runs use's own PAW data, which differ from the ground state's."}, "notes": ["Spin–orbit coupling is left out, which can move the gradients at and beside Au, Sn and Bi. In our tests it moved some heavy elements' by next to nothing, and Bi's in Bi₂Se₃ by over half."], "caution": "Some of these results are doubtful; see the notes after them.", "structure": {"cell": {"a": 13.621, "b": 4.376, "c": 5.981, "beta": 91.69}, "sites": [["Au", "2a", 0, 0, 0], ["Au", "4i", 0.1721, 0, 0.7434], ["Sn", "4i", 0.4553, 0, 0.2755], ["Bi", "4i", 0.1951, 0, 0.2612]], "relaxed_in": "r²SCAN+rVV10", "starting_structure": "a calculated one from the Alexandria database"}, "values": {"sites": {"Au1": {"Vzz_1e21_V_per_m2": 14.5, "asymmetry": 0.54, "isotope": "197Au", "quadrupole_coupling_size_MHz": 192, "highest_NQR_line_MHz": 101}, "Au2": {"Vzz_1e21_V_per_m2": 13.1, "asymmetry": 0.16, "isotope": "197Au", "quadrupole_coupling_size_MHz": 173, "highest_NQR_line_MHz": 86.8}, "Sn": {"Vzz_1e21_V_per_m2": 9.58, "asymmetry": 0.67}, "Bi": {"Vzz_1e21_V_per_m2": 21.3, "asymmetry": 0.46, "Vzz_axis": "at 69° to its shortest bond (to Au)", "isotope": "209Bi", "quadrupole_coupling_size_MHz": 217, "highest_NQR_line_MHz": 35.5}}}, "ground_state": {"method": "r²SCAN+rVV10", "program": "dft", "energy_above_hull_meV_per_atom": 27, "magnetic_order": "none"}, "notes_on_the_results": {"notes": ["The gradients are for atoms at rest. Vzz is the tensor's principal value of largest size. A coupling is the size of eQVzz/h, for the isotope's tabulated quadrupole moment Q (Stone, IAEA, INDC(NDS)-0833, 2021, and for Bi arXiv:2503.19488). A site's number counts its element's sites in the structure's order.", "By Löwdin's projections in the DFT code, Bi's p orbital along the axis of Vzz holds 1.04 electrons, and the two across it 1.10 each on average. These counts move charge from anions to cations, so they compare only between sites with like neighbours, and to about 0.03 electron. In our tests an imbalance of under 0.2 electron followed the gradient poorly.", "The gradient at Au1 and Au2 is less sure than the known error says. Those of linear gold(I) were 11 to 38% too small, and those of square-planar gold(III) up to 1.9 mm/s off, most of all where the measured one is near zero.", "At Au1, Au2 and Sn, a coarser mesh of k-points may change the gradient by up to a quarter, or by 0.04 × 10²¹ V/m² where it is small."]}, "run_times": {"this_property": ["r²SCAN+rVV10 single point with electric field gradients (7 atoms, 2,240 k-points): 2.6 min on 16 vCPUs (Intel Xeon).", "r²SCAN+rVV10 single point with electric field gradients on a coarser k-mesh as a check (7 atoms, 1,050 k-points): 1.8 min on 4 vCPUs (Intel Xeon).", "r²SCAN+rVV10 single point (7 atoms, 540 k-points): 15 s on 16 vCPUs (AMD EPYC).", "Together these used 53 vCPU-minutes."]}}